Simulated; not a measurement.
{"formula": "In9Sn2Bi", "space_group": "P4/mmm", "property": "optical response and colour of a metal", "method": {"name": "r²SCAN", "program": "dft", "known_error": "In our tests on 21 metals, its reflectance near 633 nm missed the measured one by 4 percentage points in the median, but by 19 to 28 in copper, TiN and AuAl₂, and in an earlier test by 38 in VN."}, "notes": ["The spectrum is that of independent particles, without local fields or spin–orbit coupling. The free electrons' damping isn't calculated, but taken as 0.1 eV. The transitions between bands are smeared by 0.1 eV, and their lifetimes, which would smooth peaks and dips, are left out.", "A reflectance is a flat surface's at normal incidence, and the colour is that of its mirror reflection in daylight. They and ε are means over polarisations. The film is free-standing and has that mean ε, and the sunlight is AM1.5G. The sphere is far smaller than the wavelength, and a value for a range is a mean over photon energy.", "The lowest plasmon is taken as the first energy at which ε₁ rises through zero with an ε₂ under 2, or under 5 if that zero is sharp. The strongest peak of energy loss can lie far higher. Over 8 eV ε₁ often grazes zero, so the plasmon can be many eV wide, and another zero could have counted. Its energy hasn't been tested against measurement.", "The remaining notes are on the crystal's structure and ground state.", "r²SCAN puts grey tin, the reference for Sn, about 0.1 eV per atom too far below white tin, the metal (against the real difference in Mehl et al., arXiv:2010.07168). So a metal's formation energy can be about 0.1 eV too high for each Sn atom, as our fit to measured intermetallics also finds, with a wide scatter. That changes its energy above the hull only where elemental Sn is a competing phase."], "values": {"unscreened_plasma_energy_of_free_electrons_eV": 8.24, "least_unscreened_plasma_energy_over_polarisations_eV": 8.07, "polarisation_of_plasmon_and_onset": "none, as they are those of the mean ε", "lowest_plasmon_eV": 11.34, "interband_onset_eV": null, "reflectance_percent": {"450 nm": 84, "550 nm": 85, "633 nm": 83, "650 nm": 83}, "permittivity_at_633_nm": {"ε1": -33, "ε2": 23}, "interband_ε2": {"0.5 eV": 143, "0.75 eV": 74, "1 eV": 48, "1.25 eV": 31, "1.5 eV": 23, "2 eV": 21, "3 eV": 7.6, "5 eV": 1.4}, "plasmonic_quality_−ε1/ε2_at_633_nm": 1.4, "colour_CIELAB": {"L*": 94, "a*": -1, "b*": 1, "C*": 1}, "sunlight_absorbed_by_an_opaque_piece_percent": 13, "daylight_through_a_10_nm_film_percent": 14, "width_of_hyperbolic_range_eV": 0.0, "absorption_of_a_small_sphere_in_water_um2_per_um3": {"400 to 700 nm": 5.7, "700 to 1350 nm": 1.2}, "mean_interband_ε2_from_800_to_2500_nm": 56}, "structure": {"cell": {"a": 4.774, "c": 14.346}, "sites": [["In", "1a", 0, 0, 0], ["In", "2e", 0, 0.5, 0.5], ["In", "2g", 0, 0, 0.3345], ["In", "4i", 0, 0.5, 0.1706], ["Sn", "2h", 0.5, 0.5, 0.3381], ["Bi", "1c", 0.5, 0.5, 0]], "relaxed_in": "r²SCAN", "starting_structure": "a calculated one from the Alexandria database"}, "ground_state": {"method": "r²SCAN", "program": "dft", "energy_above_hull_meV_per_atom": 87, "magnetic_order": "none"}, "notes_on_the_results": {"notes": ["The free electrons' plasma energy is 8.24 eV (8.1 across c and 8.6 along c). With the transitions between bands, the lowest plasmon lies at 11.34 eV, where the mean ε₁ rises through zero and ε₂, with the free electrons' part, is 0.13.", "The mean ε₂ of the transitions between bands is already over 1 at 0.3 eV, the lowest energy that is looked at, so no onset is given. A clear window, in which it stays under 1 just above the plasmon, is looked for only where the plasmon lies under 5 eV.", "The absorption of a small sphere of it in water has no strong, clear peak between 0.5 and 5 eV, but rises to 69 μm² per μm³ by 5 eV. The sphere's plasmon needs ε₁ near −3.5 and a small ε₂."]}, "run_times": {"this_property": ["r²SCAN single point with independent-particle optics (12 atoms, 243 k-points, 173 bands, k·p interpolation between the k-points): 1.8 min on 4 vCPUs (AMD EPYC)."]}}